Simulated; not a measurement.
{"formula": "Ra2OIF", "space_group": "C2/m", "property": "electric field gradients and quadrupole couplings", "method": {"name": "r²SCAN+rVV10", "program": "dft", "known_error": "In our tests on 74 crystals, 83 quadrupole couplings of various elements lay typically 10% from the measured ones, and within 25% four times in five, though small ones can be far off."}, "notes": ["The gradients are for atoms at rest. Vzz is the tensor's principal value of largest size. A coupling is the size of eQVzz/h, for the isotope's tabulated quadrupole moment Q (Stone, IAEA, INDC(NDS)-0833, 2021). A site's number counts its element's sites in the structure's order.", "Spin–orbit coupling is left out, which can move the gradients at and beside I. In our tests it moved some heavy elements' by next to nothing, and Bi's in Bi₂Se₃ by over half.", "We haven't compared a gradient at Ra1 and Ra2 with measurement, so the known error doesn't cover it.", "The remaining notes are on the crystal's structure and ground state.", "Nearly all the compounds of Ra from which the hull is built are copies of like elements' compounds, so a missing competing phase is likelier than usual.", "The gap in r²SCAN+rVV10 is typically 20 to 30% too narrow, by our tests."], "caution": "Some of these results are doubtful; see the notes after them.", "values": {"sites": {"Ra1": {"Vzz_1e21_V_per_m2": 33.7, "asymmetry": 0.98}, "Ra2": {"Vzz_1e21_V_per_m2": -24.4, "asymmetry": 0.96}, "O": {"Vzz_1e21_V_per_m2": 1.16, "asymmetry": 0.87, "isotope": "17O", "quadrupole_coupling_size_MHz": 0.72, "highest_NQR_line_MHz": 0.195}, "I": {"Vzz_1e21_V_per_m2": 3.75, "asymmetry": 0.9, "Vzz_axis": "at 58° to its shortest bond (to Ra)", "isotope": "127I", "quadrupole_coupling_size_MHz": 62.4, "highest_NQR_line_MHz": 16.8}, "F": {"Vzz_1e21_V_per_m2": 0.71, "asymmetry": 0.94}}}, "structure": {"cell": {"a": 14.601, "b": 4.456, "c": 10.944, "beta": 120.28}, "sites": [["Ra", "4i", 0.0377, 0, 0.3064], ["Ra", "4i", 0.3478, 0, 0.9384], ["O", "4i", 0.4668, 0, 0.8229], ["I", "4i", 0.33, 0, 0.3643], ["F", "4i", 0.1528, 0, 0.9293]], "relaxed_in": "r²SCAN+rVV10", "starting_structure": "a guess, made by putting other elements into another crystal's structure, with its cell estimated from like compounds, by learned potentials and a fit to DFT's volumes"}, "ground_state": {"method": "r²SCAN+rVV10", "program": "dft", "energy_above_hull_meV_per_atom": 0, "magnetic_order": "none"}, "notes_on_the_results": {"notes": ["By Löwdin's projections, I's p orbital along the axis of Vzz holds 1.76 electrons, and the two across it 1.78 each on average. These counts move charge from anions to cations, so they compare only between sites with like neighbours, and to about 0.03 electron. In our tests an imbalance of under 0.2 electron followed the gradient poorly.", "Where the asymmetry is near 1, Vzz's sign and axis say little."]}, "run_times": {"this_property": ["r²SCAN+rVV10 single point with electric field gradients (10 atoms, 120 k-points): 43 s on 4 vCPUs (Intel Xeon).", "r²SCAN+rVV10 single point (10 atoms, 120 k-points): 74 s on 4 vCPUs (Intel Xeon).", "Together these used 7.8 vCPU-minutes."]}}